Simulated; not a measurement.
{"formula": "AgCu3O4", "space_group": "P4_2/m", "property": "a calculation that gave no result", "of": {"calculation": "the spins' linear response", "settings": {"transition": "Néel", "functional": "r2SCAN"}}, "method": {"name": "the spins' linear response, for the crystal as relaxed in r²SCAN+U (U = 3 eV on Cu)", "program": "dft"}, "notes": ["The remaining notes are on the crystal's structure and ground state.", "r²SCAN+U can choose the wrong magnetic order, or give one to a crystal that really has none.", "Where Cu is beyond divalent, the gap and the moments can be false: r²SCAN with a U gave both to LaCuO₃, whose films are paramagnetic metals (Wang et al., arXiv:2504.07369, 2025)."], "caution": "The crystal's structure or ground state is in some doubt; see the notes after the results.", "structure": {"cell": {"a": 5.633, "c": 5.497}, "sites": [["Ag", "2e", 0, 0, 0.25], ["Cu", "2c", 0, 0.5, 0], ["Cu", "4j", 0.4455, 0.2616, 0], ["O", "8k", 0.1958, 0.3331, 0.2381]], "relaxed_in": "r²SCAN+U (U = 3 eV on Cu)", "starting_structure": "a calculated one, made by putting other elements into a structure from the Materials Project or the Crystallography Open Database and relaxing it with the learned potential PET-OMat"}, "ground_state": {"method": "r²SCAN+U", "program": "dft", "energy_above_hull_meV_per_atom": 43, "magnetic_order": "antiferromagnetic"}, "notes_on_the_results": {"notes": ["The calculation in r²SCAN gave no ordering temperature. The response leaves out the U with which the crystal was relaxed. The response didn't end in the time that it was given, so there are no values.", "The remaining notes are on the crystal's structure and ground state.", "In its magnetic order, a distortion shifts atoms by up to 0.02 Å, which is averaged out in the structure that is given.", "The crystal has moments on Ag, which has no U, and in our tests on such compounds the gap in r²SCAN+U was typically a third of HSE06's."]}, "run_times": {"this_calculation": ["r²SCAN single point (32 atoms, 48 k-points, spin-polarised, light settings): 54 s on 16 vCPUs (AMD EPYC).", "r²SCAN single point with exchange couplings, unfinished (32 atoms, 250 k-points, spin-polarised): 5.0 h on 32 vCPUs (AMD EPYC).", "Together these used 160 vCPU-hours."]}}